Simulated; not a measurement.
{"formula": "TaNbFe2", "space_group": "P4/mmm", "property": "orbital make-up of the electronic states", "method": {"name": "r²SCAN, with Löwdin's projections of the states", "program": "our DFT code", "known_error": "In our tests on 61 crystals, our DFT code and VASP agreed within 0.05 eV on a centre and 1 point on a share nine times in ten, but another choice of orbitals often changes a share by 10 to 60% of itself, and typically moves a centre by 0.1 eV, or by 0.3 for an early metal's d and 0.7 for a metal's p."}, "notes": ["Our DFT code projects the states on free atoms' orbitals, made orthogonal by Löwdin's method, and our own script averages over energy, so counts and shares are approximate.", "A shell's centre is the mean energy of the middle 80% of its filled states, over all its element's atoms, and its marks are the means around their 10% and 90% points. Its count includes its share of the bonds, so a formally empty shell has one too.", "Energies are from the Fermi level, and states are counted down to −12 eV, or −17 for Ta 5d and Nb 4d. A shell may have gaps between its marks, so its centre is a mean and needn't be a level. Weight in a distant band can pull a mark far out, and the centre too.", "Densities of states are of both spins, and are converged to about 5%, except beside narrow peaks and in dips. Those at the Fermi level are averaged over about 0.1 eV, so beside a steep edge they take in its tail.", "The rest of the states lies in shells that aren't named, such as most elements' outer s, or in no orbital, as between the atoms. Most metals' empty p shells aren't projected on, so their neighbours' counts and shares take in part of that weight.", "These states are calculated without spin–orbit coupling, which would split Ta 5d.", "The remaining notes are on the crystal's structure and ground state.", "r²SCAN puts the magnetic metals Cr, Fe and Co too low in energy beside many of their compounds, so one that has been made can seem unstable, most of all where that element is among its competing phases.", "r²SCAN can give a metal moments that are too large, or that the real one lacks, and can choose the wrong order."], "values": {"filled_shells": {"Ta 5d": {"electrons_per_atom": 4.0, "centre_eV": -2.78, "lower_mark_eV": -4.7, "upper_mark_eV": -0.8}, "Nb 4d": {"electrons_per_atom": 4.3, "centre_eV": -2.6, "lower_mark_eV": -4.5, "upper_mark_eV": -0.6}, "Fe 3d": {"electrons_per_atom": 6.8, "centre_eV": -2.16, "lower_mark_eV": -3.9, "upper_mark_eV": -0.7}}, "states_at_the_fermi_level_per_eV_per_atom": 0.69, "mean_states_per_eV_per_atom_in_ranges_from_the_fermi_level": {"−1.5 to 0 eV": 1.08, "−0.3 to 0 eV": 0.83, "0 to 0.3 eV": 0.73, "0 to 1.5 eV": 0.8}, "shares_at_the_fermi_level_percent": {"Fe 3d": 35, "Nb 4d": 30, "Ta 5d": 21, "the rest": 14}, "states_at_the_fermi_level_per_eV_per_atom_of_its_element": {"Ta 5d": 0.57, "Nb 4d": 0.83, "Fe 3d": 0.48}}, "structure": {"cell": {"a": 3.068, "c": 6.147}, "sites": [["Ta", "1a", 0, 0, 0], ["Nb", "1b", 0, 0, 0.5], ["Fe", "2h", 0.5, 0.5, 0.2473]], "relaxed_in": "r²SCAN", "starting_structure": "a calculated one from the Alexandria database"}, "ground_state": {"method": "r²SCAN", "program": "our DFT code", "energy_above_hull_meV_per_atom": 71, "magnetic_order": "ferromagnetic"}, "notes_on_the_results": {"notes": ["Within 1.5 eV of the Fermi level the density of states, per eV and atom and averaged over about 0.1 eV, is highest (1.45) at −1.00 eV. Within 1.5 eV of the Fermi level it is lowest (0.63) at +0.85 eV."]}, "run_times": {"this_property": ["Our DFT code, r²SCAN single point with density of states (4 atoms, 864 k-points, 4,851-point k-mesh for the density of states, spin-polarised): 1.7 min on 4 vCPUs (Intel Xeon)."]}}